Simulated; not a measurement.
{"formula": "Y5Bi3", "space_group": "Pnma", "property": "Bader charges", "method": {"name": "r²SCAN+rVV10, with Bader's analysis of the density", "program": "our DFT code", "known_error": "In our tests on over 100 crystals, our DFT code's and VASP's mean charges of an element differed by 0.01 e in the median, and by about 0.3 e at most, in perchlorates, where our DFT code's match a calculation with all the electrons."}, "notes": ["Sites are numbered by element in the order of the structure's list, and are given only where an element's atoms differ by 0.05 e or more.", "A Bader charge is not an oxidation state: in a salt it's usually smaller, and in an alloy it also counts how the atoms share the space.", "Our own script averages the atoms' charges, and gives any maximum of the density on a bond between two like atoms of a non-metal or metalloid to those atoms.", "Electrons between the atoms, as in an electride, count as an atom's unless the density has a maximum there.", "The values leave out spin–orbit coupling."], "caution": "The crystal's structure or ground state is in some doubt; see the notes after the results.", "structure": {"cell": {"a": 8.217, "b": 9.468, "c": 12.032}, "sites": [["Y", "4c", 0.026, 0.25, 0.0101], ["Y", "4c", 0.1859, 0.25, 0.2813], ["Y", "4c", 0.3536, 0.25, 0.7881], ["Y", "8d", 0.1928, 0.0615, 0.559], ["Bi", "4c", 0.4089, 0.25, 0.0435], ["Bi", "8d", 0.0654, 0.004, 0.8259]], "relaxed_in": "r²SCAN+rVV10", "starting_structure": "a measured one from the Crystallography Open Database"}, "values": {"mean_charges_e": {"Y": 1.2, "Bi": -2.0}, "charges_of_unlike_sites_e": {"Y1": 0.87, "Y2": 1.4, "Y3": 1.33, "Y4": 1.19, "Bi1": -2.14, "Bi2": -1.92}, "mean_basin_volumes_Å3": {"Y": 20.7, "Bi": 43.5}}, "ground_state": {"method": "r²SCAN+rVV10", "program": "our DFT code", "energy_above_hull_meV_per_atom": 0, "magnetic_order": "antiferromagnetic"}, "notes_on_the_results": {"notes": ["The remaining notes are on the crystal's structure and ground state.", "Only some starts reach its moments, and DFT often gives such a metal moments that the real one lacks, so this one's may not be real."]}, "run_times": {"this_property": ["Our DFT code, r²SCAN+rVV10 single point with Bader charges (32 atoms, 96 k-points, spin-polarised): 6.2 min on 16 vCPUs (AMD EPYC)."]}}